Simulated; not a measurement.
{"material": "amorphous Sc₀.₇Ga₀.₃O₁.₅ on GaN", "family": "amorphous insulators on GaN and silicon carbide", "design": {"channel": "GaN", "host": "Sc", "guest": "Ga", "share": 0.3, "nitrogen": 0}, "what": "band alignment of amorphous Sc₀.₇Ga₀.₃O₁.₅ on GaN(0001)", "method": "The line-up is the mean of 10 stacks in r²SCAN, and the insulator's edges are the median of 6 vibrating cells in dielectric-dependent PBE0. All were quenched with the learned potential PET-MAD. The channel's edges are HSE06's, with spin–orbit coupling. The code is our DFT code, but for the channel's lattice and spin–orbit shift and the permittivity, which are VASP's. The interfaces are abrupt, with no interlayer. A stack has a gap if r²SCAN gives it over 0.3 eV at its one k-point. The others are averaged in, and the barriers are unsound if they are the majority. VASP is version 6.6.1, in our patched build r9 for the channel, and our patched build r10 for the permittivity. Stacks and cells of the glass are tested by their structures, with limits of our own, and those that fail are left out of the means. A stack fails if no chain of bonds leads through its insulator, if it holds a molecule of N₂, or if it partly crystallised. A cell of the glass fails for either of the last two reasons, and also counts as partly crystallised if neighbouring cations' bond-order vectors q₆ overlap by over 0.5 on average. One with a bond between two anions is also run in r²SCAN on 2×2×2 k-points, and fails unless it has a gap of at least 0.5 eV there. Any that fail several tests are counted under only one. The method's own check against measurements was made without these tests. In 1 of the 6 cells of the glass that count, the relaxation stopped with a force of over 0.1 eV/Å left. The largest is 0.22 eV/Å. PET-MAD gives forces in two ways, as the gradient of its energy and by a quicker direct prediction, which needn't agree with it. The glass alone was quenched with the gradient. The stacks, and the glasses in the method's own check against measurements, were quenched with the direct forces. On average, the middles of the stacks' films are 83% as dense as the glass. The optical permittivity is from r²SCAN in VASP.", "check_against_measurements": {"summary": "Barriers for holes were compared with 18 photoemission values from three groups, mostly of simple oxides on GaN. A change of insulator within one group's values was 0.63 eV off, against 1.03 eV for predicting no change, but among the metal oxides alone it was hardly better than predicting no change. Barriers for electrons failed the same check (1.6 eV off, no better than no change), and oxynitrides, the interface's own dipole and the other properties are unchecked.", "properties": {"barrier for holes": {"bar": "missed, with an error in a change of 0.63 eV, where 0.5 was allowed and predicting no change gives 1.03", "least_change_taken_as_resolved": "0.65 eV"}}, "failed": {"barrier for electrons": "an error in a change of 1.63 eV, against a bar of 0.50 and 1.60 for predicting no change"}}, "known_limit": "Against 12 measured cases on GaN and SiC, ten of this method's conduction edges were within about 0.8 eV, as often high as low. MgO's was about 3 eV too low, and that of an oxide of Al and Ti 1.5 eV too high. So a change in the barrier for electrons between insulators was no better than predicting none.", "caveats": ["By our own rule, a cell is partly crystallised if its cations' strongest Bragg peak is over half a perfect crystal's. Glassy ones have 0.15 to 0.4 of it, and some lie between.", "The hybrid's gaps of these glasses can miss those of real films by about 2 eV either way. Silica's is 9.9 eV against a measured 8.9 (Afanas'ev and Stesmans, 2000), and MgO's barriers on GaN are 2.3 eV for holes and 0.1 for electrons, against a measured 1.2 and 2.8 (Supardan and colleagues, 2019)."], "percent_of_stacks_with_a_gap": 100.0, "channel_gap_ev": 3.154, "values": {"electron_barrier_ev": 1.53, "hole_barrier_ev": 1.059, "insulator_gap_ev": 5.744, "density_g_cm3": 4.095, "optical_permittivity": 3.966}, "standard_errors_of_sampling": {"electron_barrier_ev": 0.092, "hole_barrier_ev": 0.078, "insulator_gap_ev": 0.065, "density_g_cm3": 0.025, "optical_permittivity": 0.031}, "tests_of_the_structures": {"stacks": {"calculated": 10, "passed": 10}, "cells_of_the_glass": {"calculated": 6, "passed": 6}}, "definitions": "The barrier for holes is the channel's valence edge less the insulator's, and that for electrons is the insulator's conduction edge less the channel's. By our own rule, the glass's valence edge passes over one filled level for every 20 anions, which in oxides usually puts it 0.2 to 0.7 eV under the highest, and with nitrogen can put it further. Its conduction edge passes over up to as many empty levels that are spread over fewer than ten atoms.", "run_times": ["r²SCAN and HSE06 on the channel's crystal in our DFT code (4 atoms): 11 s on 16 vCPUs (Intel Xeon).", "melt and quench of the insulator on the channel with PET-MAD, 10 runs (292 atoms): 1,356 to 5,800 s each on 16 vCPUs (AMD EPYC).", "r²SCAN relaxation of the stack in our DFT code, 10 runs (382 atoms): 330 to 889 s each on 16 vCPUs (AMD EPYC, Intel Xeon).", "melt, quench and vibrations of the glass with PET-MAD, on its energy's gradient, 6 runs (110 atoms): 4,168 to 4,472 s each on 4 vCPUs (AMD EPYC).", "r²SCAN relaxation of the glass in our DFT code, 6 runs (110 atoms): 102 to 1,292 s each on 16 vCPUs (AMD EPYC, Intel Xeon).", "levels of the glass in our DFT code, once with HSE06 and twice with dielectric-dependent PBE0, 6 runs (110 atoms): 238 to 646 s each on 16 vCPUs (AMD EPYC, Intel Xeon)."]}